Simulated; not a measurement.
{"step": "CH2C(CH)CH2* + O* → CH2C(C)CH2* + OH*", "face": "Mo(111)", "about": "Part of a network of reactions for the thermal atomic layer deposition of Mo on itself. The slab was cut from the crystal at rev-vdW-DF2's lattice (a = 3.149 Å), and is 9.7 Å thick, with its lowest 50% of atoms held. In rev-vdW-DF2 its surface energy is 8% above that of the lowest face that was tried, (110). In rev-vdW-DF2's tests of this slab with Cl, CO and an adatom, a finer k-mesh than the energies' moved an energy of adsorption by up to 0.03 eV (1.5%), a wider cell (where the site was the same) by 0.010 eV (0.6%), and more held layers by 0.06 eV (3.7%), where the percentages are of those energies' mean size.", "method": "Plane-wave PAW DFT in our DFT code. rev-vdW-DF2 made the structures and vibrations, from starts that learned potentials proposed, and r²SCAN+rVV10, optB88-vdW and RPBE are single points on those structures. optB88-vdW is close kin to rev-vdW-DF2, so their agreement shows little, and RPBE has no dispersion, so it binds large fragments too weakly. A star marks what is adsorbed. Each fragment is alone in its cell on a clean face, where a film that grows is crowded and rough. Energies are electronic, with no zero-point energy unless they say so. The slab is Mo84, with its lowest 42 atoms held, in a cell of 1.20 nm² by 25 Å, with a dipole correction. Its k-mesh is 2×2 shifted for structures and 3×3 shifted for energies, which are extrapolated from a Gaussian smearing of 0.2 eV. Each energy had a search for lower electronic states. rev-vdW-DF2's also tested for a magnet, and the other methods have spin only where it found one. Wavenumbers are with the slab held still, so by the reduced mass the stretch of a bond to one of its atoms is too low, by up to about half where that atom is much the lighter. Reactants and products are each at their lowest found, and apart, from runs that aren't among those timed here. Atoms count as bonded within 1.22 times the sum of their covalent radii plus 0.1 Å, and hollows of different stacking aren't told apart.", "search": "The learned potential PET-MAD began 18 scans and 40 guesses with the bonds half made, and refined the lowest, which it also tried at 24 other places. Another learned potential climbed from 32 copies of the lowest tops. DFT tried 4 of the lowest paths, and a lower one may exist. Moves between sites and conformers are taken to be faster than the step. One calculator jumped between all these structures, which is the likely cause of any warning on its trajectory's energy.", "known_errors": ["Against 15 barriers of small molecules on Ru, Rh, Ir and NiAl, derived from measurements (three are those of functionals that match molecular beams, one of them RPBE), the mean absolute error was 0.41 eV (46% of the mean size) in rev-vdW-DF2, 0.50 (55%) in r²SCAN+rVV10, 0.35 (39%) in optB88-vdW and 0.16 (18%) in RPBE. On average rev-vdW-DF2 put the 7 from the gas 0.56 eV (77%) too low, the 5 splittings on the surface 0.29 eV (31%) too low and the 3 recombinations 0.28 eV (22%) too high. In rev-vdW-DF2, 29 differences between them of over 0.2 eV (0.87 on average) were 58% off, and 86% had the right sign. So rev-vdW-DF2 missed our pass mark (0.2 eV and 25%, with differences under 50% off and 85% right in sign). RPBE met it. Trends between faces are barely tested. No measured case had a halogen, a precursor or a large ligand, or was on Mo or a silicide.", "A random 162 steps were searched again on PET-MAD alone, about three times as hard and from another seed. In rev-vdW-DF2 its top was over 0.1 eV lower (about 14% of a typical barrier) in 24, and that much higher in 11. Only 10 of the lower ones were converged saddles that lead to the products, and those were at most 0.5 eV lower.", "As a test of the program alone, VASP made r²SCAN+rVV10 single points on the same structures for 1099 steps of smaller fragments without spin. Its barriers differed from our DFT code's by a mean 0.004 eV (0.6% of their mean size), and by at most 0.03."], "outcome": "The top is a saddle that was converged on DFT's forces, with a negative curvature along its mode. DFT relaxations from its two sides gave the structures before and after it. Those could stop at 0.05 eV/Å, so either may be a shelf and no true minimum.", "top_above_the_reactants_eV": {"rev-vdW-DF2": 0.85, "r²SCAN+rVV10": 0.87, "optB88-vdW": 0.94, "RPBE": 0.79, "range": "0.15 eV, 17% of their mean size (0.09 eV without RPBE)"}, "reaction_energy_eV": {"rev-vdW-DF2": 0.12, "r²SCAN+rVV10": 0.08, "optB88-vdW": 0.17, "RPBE": 0.0, "range": "0.17 eV, of values near zero (0.09 eV without RPBE)", "signs": "too near zero to tell"}, "rates": {"about": "By transition-state theory, at kT/h over the highest in free energy of the top and the two sides, with no tunnelling, diffusion or count of equivalent paths. Where two fragments meet, a constant is per site, and is to be multiplied by both coverages. The adsorbate's atoms vibrate harmonically on a rigid slab, with imaginary modes and those under 50 cm⁻¹ raised to that, which understates the entropy of what is loosely bound.", "°C": [200, 300, 400], "forward": {"rev-vdW-DF2_zero_point_change_to_the_top_eV": -0.14, "rev-vdW-DF2_prefactor_over_the_top_at_300_°C_per_s": "8.4e+12", "log10_rate_constant_per_s": {"rev-vdW-DF2": [5.3, 6.7, 7.7], "r²SCAN+rVV10": [5.2, 6.6, 7.6], "optB88-vdW": [4.4, 6.0, 7.0], "RPBE": [6.0, 7.2, 8.1], "range": [1.6, 1.2, 1.1], "range_without_RPBE": [0.9, 0.7, 0.7]}}, "backward": {"rev-vdW-DF2_zero_point_change_to_the_top_eV": -0.14, "rev-vdW-DF2_prefactor_over_the_top_at_300_°C_per_s": "3.7e+12", "log10_rate_constant_per_s": {"rev-vdW-DF2": [6.2, 7.4, 8.2], "r²SCAN+rVV10": [5.6, 6.9, 7.7], "optB88-vdW": [5.9, 7.1, 7.9], "RPBE": [5.6, 6.9, 7.7], "range": [0.6, 0.5, 0.5], "range_without_RPBE": [0.6, 0.5, 0.5]}}}, "in_rev-vdW-DF2": {"apart": {"CH2C(CH)CH2*": "C to 2 Mo (×3); C to 1 Mo", "O*": "O to 4 Mo", "CH2C(C)CH2*": "C to 4 Mo; C to 1 Mo (×2); C to 2 Mo; H to 1 Mo", "OH*": "O to 2 Mo"}, "along_the_path": {"before": {"eV_against_the_top_on_the_structures_mesh": -0.79, "parting_C1–H2_Å": 1.1, "forming_H2–O10_Å": 2.33, "bonded": "C to 2 Mo (×3); C to 1 Mo; O to 2 Mo"}, "top": {"eV_against_the_top_on_the_structures_mesh": 0.0, "parting_C1–H2_Å": 1.39, "forming_H2–O10_Å": 1.25, "bonded": "C to 3 Mo; C to 2 Mo (×2); C to 1 Mo; O to 2 Mo"}, "after": {"eV_against_the_top_on_the_structures_mesh": -0.37, "parting_C1–H2_Å": 2.49, "forming_H2–O10_Å": 0.98, "bonded": "C to 4 Mo; C to 2 Mo (×2); C to 1 Mo; O to 2 Mo"}}, "at_the_top": {"bonds_to_the_slab_Å": {"C1–Mo(s)": [2.11, 2.19, 2.41], "C3–Mo(s)": [2.38, 2.46], "C4–Mo(s)": [2.33, 2.4], "C7–Mo(s)": [2.23], "O10–Mo(s)": [2.01, 2.1]}, "own_bonds_Å": {"C1–H2": 1.39, "C1–C3": 1.47, "C3–C4": 1.5, "C3–C7": 1.43, "H2–O10": 1.25}, "bader_charge_e": -2.21, "bader_charges_e": {"C1": -0.88, "C3": -0.13, "C4": -0.37, "C7": -0.26, "O10": -1.09}, "work_function_eV": {"clean": 4.27, "with_it": 4.2}, "d_band_centre_of_the_bonded_atoms_when_clean_eV": -0.15, "largest_move_of_a_slab_atom_Å": 0.2, "wavenumbers_cm-1": "1388i 147 155 218 264 285 298 336 423 463 522 537 584 608 641 759 827 920 966 992 1028 1159 1238 1274 1363 1399 2892 2967 2990 3086", "structure_Å": "C1 0.00 0.00 0.73; H2 -0.75 1.10 1.13; C3 1.08 -0.55 1.55; C4 1.19 -2.05 1.60; H5 2.12 -2.35 2.12; H6 0.31 -2.50 2.07; C7 2.02 0.29 2.22; H8 1.70 1.31 2.48; H9 2.75 -0.16 2.89; O10 -1.59 2.01 1.19; Mo(s) 0.02 1.04 -1.45; Mo(s) 0.90 -1.46 -0.64; Mo(s) -1.78 -0.93 0.07; Mo(s) 2.66 0.67 0.11; Mo(s) 1.68 -3.81 0.05; Mo(s) -2.57 1.60 -0.62; Mo(s) -0.83 3.50 0.06"}}, "run_times": ["a search for a fragment's poses with the learned potential PET-MAD (93 atoms): 531 s on 16 vCPUs (Intel Xeon).", "a search for a step's saddles with the learned potential PET-MAD (94 atoms): 1,831 s on 16 vCPUs (AMD EPYC).", "rev-vdW-DF2 search for a saddle and its ends in our DFT code, with the learned potential PET-MAD choosing the steps, 2 runs (94 atoms): 881 to 1,976 s each on 16 vCPUs (Intel Xeon).", "rev-vdW-DF2 relaxation of a slab in our DFT code (84 atoms): 71 s on 16 vCPUs (Intel Xeon).", "rev-vdW-DF2 single point on a slab in our DFT code, with a search for lower electronic states, 3 runs (84 to 94 atoms): 55 to 929 s each on 16 vCPUs (AMD EPYC, Intel Xeon).", "r²SCAN+rVV10 single point on a slab in our DFT code, with a search for lower electronic states, 2 runs (84 to 94 atoms): 183 to 606 s each on 16 vCPUs (AMD EPYC, Intel Xeon).", "optB88-vdW single point on a slab in our DFT code, with a search for lower electronic states, 2 runs (84 to 94 atoms): 81 to 130 s each on 16 vCPUs (Intel Xeon).", "RPBE single point on a slab in our DFT code, with a search for lower electronic states, 2 runs (84 to 94 atoms): 114 to 168 s each on 16 vCPUs (Intel Xeon).", "searches for saddles and their ends with a learned potential, and not DFT (94 atoms): 20 s on one shared H100.", "rev-vdW-DF2 force constants of an adsorbate by finite differences in our DFT code, 2 runs (94 atoms): 655 to 1,110 s each on 16 vCPUs (AMD EPYC, Intel Xeon)."]}